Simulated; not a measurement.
{"formula": "SrAgGa", "space_group": "Pnma", "property": "plasma frequency and Fermi velocity", "method": {"name": "r²SCAN", "program": "The DFT code and BoltzTraP2 26.3.1", "known_error": "In our tests on 28 metals, its plasma frequencies missed the measured ones by 13% in the median and were mostly too high, most of all in the magnets Fe and FeSn, at 1.7 and 2.6 times the measured."}, "notes": ["BoltzTraP2 interpolated the bands from 850 irreducible k-points. The sums over the Fermi surface are at 300 K, without spin–orbit coupling. The plasma frequency is Drude's, unscreened. All electrons are taken to have one mean free path λ, which isn't calculated. Correlations that make electrons heavier are left out."], "structure": {"cell": {"a": 7.755, "b": 4.797, "c": 7.882}, "sites": [["Sr", "4c", 0.0079, 0.25, 0.1966], ["Ag", "4c", 0.3086, 0.25, 0.9081], ["Ga", "4c", 0.1782, 0.25, 0.5818]], "relaxed_in": "r²SCAN", "starting_structure": "a calculated one from the Alexandria database"}, "values": {"plasma_frequency_eV": 3.26, "rms_fermi_velocity_1e5_m_per_s": 4.56, "resistivity_times_mean_free_path_1e-16_ohm_m2": 23.0, "lowest_plasma_frequency_eV": 2.84, "highest_plasma_frequency_eV": 3.48, "resistivity_times_mean_free_path_along_best_axis_1e-16_ohm_m2": 20.8, "resistivity_times_mean_free_path_along_worst_axis_1e-16_ohm_m2": 27.7}, "ground_state": {"method": "r²SCAN", "program": "dft", "energy_above_hull_meV_per_atom": 69, "magnetic_order": "none"}, "notes_on_the_results": {"notes": ["The plasma frequency is 3.48 eV along b, 3.42 along c and 2.84 along a, with a root mean square of 3.26. On their own k-mesh, these sums have 0.48 states per eV and atom at the Fermi level.", "The resistivity times λ is 20.8 × 10⁻¹⁶ Ω m² along b, 21.6 along c and 27.7 along a, with a harmonic mean of 23.0.", "The remaining notes are on the crystal's structure and ground state.", "Another structure of this formula, one from Alexandria in space group C2/m, lies 26 meV per atom below the crystal."]}, "run_times": {"this_property": ["r²SCAN single point with band energies, 7 runs (12 atoms, 160 k-points): from 11 s (bands at 140 k-points) to 52 s (bands at 850 k-points) on 16 vCPUs, summing to 2.2 min.", "BoltzTraP2, band interpolation and Boltzmann transport, 4 runs (12 atoms, 8 bands): from 3 s (54 irreducible k-points) to 8 s (850 irreducible k-points) on 4 vCPUs (AMD EPYC), summing to 17 s.", "Together these used 36 vCPU-minutes."]}}